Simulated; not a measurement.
{"formula": "Mg2CdZnO4", "space_group": "I-42m", "property": "quasiparticle band gap", "method": {"name": "G₀W₀ from r²SCAN with the DFT code's correction for the incomplete basis and the self-energy's off-diagonal terms, without phonons or spin–orbit coupling, but for the values that name the coupling", "program": "The DFT code, with the basis correction and the off-diagonal terms from", "known_error": "In our tests on 8 compounds of Zn, G₀W₀ from r²SCAN with the basis correction and the self-energy's diagonal alone missed 4 measured band gaps by 0.3 eV on average (by 11% in the median) and by 0.6 at worst, and was too wide in 3 and too narrow in 1. It lay from 0.13 eV below to 1.20 eV above the 4 measured optical gaps, which excitons can lower, and differed from them by 18% in the median. Spin–orbit coupling was included in those tests. This record also has the off-diagonal terms, which usually narrow the gaps of Zn's oxides. With them and with spin–orbit coupling, in 3 compounds of Zn, G₀W₀ from r²SCAN missed 3 measured band gaps by 0.2 eV on average (by 9% in the median) and by 0.3 at worst, and was too wide in 2 and too narrow in 1."}, "notes": ["For the gap with spin–orbit coupling, each band edge is moved as the coupling moves it in r²SCAN.", "Excitons absorb light below this gap: by some tens of meV in a covalent semiconductor, by up to several tenths of an eV in an oxide, and by 1 to 4 eV where molecular ions or separate groups, such as NO₂⁻ or VO₄³⁻, hold them."], "structure": {"cell": {"a": 4.707, "c": 9.241}, "sites": [["Mg", "4d", 0, 0.5, 0.25], ["Cd", "2a", 0, 0, 0], ["Zn", "2b", 0, 0, 0.5], ["O", "8i", 0.2304, 0.2304, 0.3649]], "relaxed_in": "r²SCAN", "starting_structure": "a calculated one from the Alexandria database"}, "values": {"band_gap_eV": 3.77, "gap_type": "direct", "valence_top_at": "Γ", "conduction_bottom_at": "Γ", "least_direct_gap_eV": 3.77, "numerical_error_eV": 0.26, "quasiparticle_weight_at_valence_top": 0.76, "quasiparticle_weight_at_conduction_bottom": 0.82, "gap_between_the_same_states_in_r²SCAN_eV": 1.91, "gap_between_the_same_states_with_bare_exchange_eV": 11.1, "band_gap_with_spin_orbit_eV": 3.76, "least_direct_gap_with_spin_orbit_eV": 3.76}, "ground_state": {"method": "r²SCAN", "program": "dft", "energy_above_hull_meV_per_atom": 99, "band_gap_eV": 1.91, "magnetic_order": "none"}, "notes_on_the_results": {"notes": ["On 64 k-points, with the screening and the empty bands cut off at 100 eV, G₀W₀'s gap is an unconverged 3.18 eV between the two states that form the edges with the basis correction, but before the bands mix. Extrapolating the mesh, from 32 and 64 points, changes that by +0.03 eV. The DFT code's own correction for the incomplete basis, taken from two further runs on that finer mesh, one without it and one with it and with the program's own choice of bands and screening cutoff, changes it by +0.64 eV. The self-energy's off-diagonal terms, which let the bands mix, are from one more run on that mesh, and change the gap by −0.08 eV. The numerical error is about ±0.26 eV, mostly from the basis. The basis's share of that error isn't measured for this crystal, but is taken as 40% of the correction, and at least 0.25 eV. That of the mixing isn't estimated, and is left out.", "Where r²SCAN mixes Zn's filled 3d levels into the valence top, the off-diagonal terms can undo part of that and raise the top, though no second code has checked by how much.", "The weights Z, the gaps between the same states and any remark on the bands' order are for the states before they mix.", "The compact d levels of Cd and Zn converge very slowly with the basis in GW, so where they form a band edge, the gap rests on the DFT code's correction for that basis, and may be off by a few tenths of an eV. Its accuracy isn't established for Cd and Zn, where the error may be larger.", "Spin–orbit coupling changes r²SCAN's gap by under 0.02 eV.", "The quasiparticle equation is linearised, but for the off-diagonal terms' effect, which is the difference between its roots with and without them. The weights Z are from the runs without the basis correction.", "The DFT code gives the quasiparticle levels and their correction for the basis, and our own scripts extrapolate them in k-points and interpolate them onto a denser mesh of k-points."]}, "run_times": {"this_property": ["G₀W₀@r²SCAN quasiparticle energies with their ground state, 2 runs (8 atoms, 271 bands, 100 eV screening cutoff): 10 s (32 k-points) and 16 s (4×4×4 k-mesh) on 4 vCPUs (AMD EPYC).", "r²SCAN single point with band energies (8 atoms, 5×5×5 k-mesh, bands at 10 k-points): 5 s on 4 vCPUs (Intel Xeon 6975P-C).", "G₀W₀@r²SCAN quasiparticle energies without the basis correction, with their ground state (8 atoms, 4×4×4 k-mesh, 271 bands, 100 eV screening cutoff): 26 s on 4 vCPUs (Intel Xeon).", "G₀W₀@r²SCAN quasiparticle energies with the basis correction, with their ground state (8 atoms, 4×4×4 k-mesh, 187 bands, 101 eV screening cutoff): 33 s on 4 vCPUs (Intel Xeon).", "G₀W₀@r²SCAN quasiparticle energies with the basis correction and off-diagonal terms, with their ground state (8 atoms, 4×4×4 k-mesh, 187 bands, 101 eV screening cutoff): 31 s on 4 vCPUs (Intel Xeon).", "r²SCAN+SOC single point with band energies (8 atoms, 5×5×5 k-mesh, with a search for the band edges over many further k-points): 9 s on 16 vCPUs (AMD EPYC).", "Together these used 10 vCPU-minutes."]}}